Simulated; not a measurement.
{"material": "amorphous In₃₄Zn₃₄Ga₃₂ oxide", "family": "amorphous oxide semiconductors", "design": {"base": "Zn", "second": "Ga", "second_percent": 32, "third": "In", "third_percent": 34, "fourth": null, "fourth_percent": 0}, "nominal_atomic_percent": {"Ga": 13.73, "In": 14.59, "O": 57.08, "Zn": 14.59}, "method": "One cell of this glass, which learned potentials quenched from the melt and DFT then relaxed. One cell's values scatter about the glass's. Springs kept the hot anions from pairing. So fast a quench leaves more disorder than a real glass has, and the composition may really crystallise or unmix. VASP then calculated the cells in r²SCAN+rVV10 at one k-point, without spin. A cell counts as relaxed if no force is over 0.15 eV/Å. A learned potential proposes how the ions follow a strain or a field, and directions in which it slides are pinned. That can leave one cell's modulus a fifth too high. The moduli are Voigt's averages, an upper bound. Neighbours are counted within 1.32 times the cation's usual distance to its three nearest anions, and their means are over the cations. The mean bond length averages each kind of bond's median. The formation energy is from the elements' crystals and molecules, whose runs had their own cutoff and k-meshes, with no correction. The electrons' responses are plain r²SCAN's. The spectrum is of independent electrons on a finer mesh, with the empty bands raised by HSE06's shift. Tauc's line is fitted where α is 30,000 to 200,000 per cm, and no gap is given where it ends well below the cells' lowest transitions. The index is at 633 nm, from ε∞ in a finite field, with that spectrum's dispersion.", "check_against_measurements": {"summary": "Against measurements on dense films and bulk glasses of oxides and oxynitrides, this method's mean error, and its root-mean-square error in a change, were: density 1% low and 5% (45 cases); Young's modulus 18% low and 21% (29 cases); index 1% high and 3% (34 cases); dielectric constant κ 3% low and 37% (76 cases); Tauc gap 13% low and 23% (31 cases, and 1 with no value). Over amorphous materials of all sorts, they were 1% high and 2% for 50 bond lengths, and 1% high and 13% for 53 coordination numbers. No formation energy or thermal conductivity was compared.", "properties": {"density": {"bar": "met", "least_change_taken_as_resolved": "12%"}, "Young's modulus": {"bar": "missed, with an error in a change of 21% (23% among films), against a bar of 11% and 64% for predicting no change", "least_change_taken_as_resolved": "26%"}, "refractive index": {"bar": "missed, with an error in a change of 4.1% among films, against a bar of 3.5% and 19% for predicting no change", "least_change_taken_as_resolved": "7%"}, "dielectric constant κ": {"bar": "missed, with an error in a change of 37% (45% among films), against a bar of 15% and 90% for predicting no change", "least_change_taken_as_resolved": "57%"}, "mean bond length": {"bar": "missed, with an error in a change of 2.7% among films, against a bar of 2% and 22% for predicting no change", "least_change_taken_as_resolved": "4%"}, "mean coordination number": {"bar": "missed, with an error in a change of 13% (15% among films), against a bar of 10% and 69% for predicting no change", "least_change_taken_as_resolved": "17%"}}}, "atoms_in_the_cell": {"Ga": 14, "In": 14, "O": 56, "Zn": 14}, "density_g_per_cm3": 5.757, "youngs_modulus_gpa": 101.542, "mean_coordination": 4.738, "mean_bond_length_angstrom": 2.022, "formation_energy_ev_per_atom": -1.783, "bulk_modulus_gpa": 95.844, "shear_modulus_gpa": 38.363, "failures": [], "structure_from_the_learned_potential": {"cubic_cell_side_angstrom": 10.864, "positions_angstrom": {"Ga": [[7.708, 9.346, 7.458], [1.295, 3.245, 8.297], [10.288, 8.495, 8.601], [5.582, 8.716, 9.928], [8.519, 6.12, 2.919], [4.039, 2.837, 7.392], [6.982, 3.41, 9.311], [8.235, 2.649, 4.426], [3.589, 5.568, 8.783], [3.784, 0.413, 9.638], [9.017, 4.06, 7.335], [3.883, 3.002, 10.825], [10.599, 3.549, 2.737], [0.906, 2.109, 0.39]], "In": [[2.798, 7.882, 1.366], [6.994, 10.397, 4.12], [0.563, 6.506, 4.165], [5.756, 5.422, 0.949], [10.58, 10.104, 5.082], [7.776, 6.43, 9.401], [4.846, 10.251, 1.67], [6.159, 4.738, 6.231], [2.846, 4.645, 2.234], [2.303, 0.419, 6.522], [5.081, 8.003, 6.637], [6.141, 0.791, 7.066], [9.903, 1.072, 8.338], [10.572, 6.957, 0.833]], "O": [[2.225, 2.621, 6.779], [4.085, 6.344, 1.993], [6.43, 9.688, 6.117], [0.202, 0.171, 6.863], [9.529, 5.826, 7.531], [1.806, 4.974, 8.717], [7.514, 4.689, 10.747], [10.191, 10.123, 9.461], [4.502, 4.714, 10.127], [8.009, 3.944, 5.755], [7.667, 2.97, 2.709], [6.619, 6.768, 5.807], [4.233, 1.107, 0.422], [1.352, 6.406, 2.205], [4.047, 7.356, 8.473], [3.145, 9.429, 2.771], [8.641, 2.796, 8.657], [0.901, 8.467, 4.558], [4.714, 3.606, 1.612], [7.063, 4.963, 8.161], [9.418, 6.276, 4.495], [1.187, 8.246, 0.15], [6.741, 5.908, 2.78], [9.745, 5.058, 1.954], [4.034, 9.065, 0.057], [1.428, 3.818, 3.47], [4.0, 7.101, 4.935], [1.528, 0.353, 4.523], [6.696, 8.166, 8.443], [6.983, 1.462, 5.173], [3.429, 2.273, 9.105], [1.432, 5.395, 5.693], [8.982, 10.439, 3.955], [5.318, 10.552, 8.873], [6.627, 9.871, 0.327], [2.172, 3.434, 0.62], [10.233, 2.527, 1.257], [9.249, 8.576, 6.962], [2.346, 10.478, 8.853], [4.166, 4.743, 7.203], [5.504, 0.823, 3.06], [6.387, 7.234, 0.007], [6.909, 2.163, 10.78], [10.686, 3.276, 7.107], [10.062, 2.757, 4.293], [4.752, 3.995, 4.773], [5.877, 2.682, 7.903], [7.894, 0.174, 8.181], [0.571, 2.041, 9.461], [3.366, 9.378, 6.416], [8.998, 7.665, 1.979], [9.539, 7.339, 9.895], [6.118, 8.869, 2.928], [4.301, 1.323, 6.191], [0.938, 7.806, 7.92], [1.409, 0.443, 0.964]], "Zn": [[0.63, 5.987, 7.439], [1.023, 10.083, 10.379], [8.509, 3.391, 0.948], [8.576, 6.818, 6.13], [0.808, 3.34, 5.393], [1.81, 0.072, 2.732], [5.47, 7.072, 3.643], [3.343, 5.251, 5.41], [6.986, 0.44, 9.994], [6.124, 2.233, 1.796], [2.809, 8.749, 4.642], [2.585, 8.661, 8.166], [5.076, 2.129, 4.481], [7.406, 8.451, 1.389]]}}, "structure_relaxed_by_dft": {"cubic_cell_side_angstrom": 10.823, "positions_angstrom": {"Ga": [[7.7, 9.318, 7.41], [1.307, 3.239, 8.296], [10.252, 8.465, 8.56], [5.537, 8.657, 9.859], [8.496, 6.083, 2.908], [4.014, 2.83, 7.367], [6.922, 3.408, 9.282], [8.201, 2.635, 4.408], [3.608, 5.558, 8.768], [3.748, 0.394, 9.608], [8.957, 4.066, 7.319], [3.875, 2.984, 10.798], [10.573, 3.516, 2.745], [0.918, 2.098, 0.406]], "In": [[2.784, 7.837, 1.349], [6.963, 10.363, 4.086], [0.566, 6.509, 4.158], [5.759, 5.393, 0.957], [10.524, 10.095, 5.051], [7.758, 6.4, 9.339], [4.826, 10.197, 1.66], [6.118, 4.745, 6.162], [2.869, 4.621, 2.276], [2.284, 0.419, 6.518], [5.067, 7.992, 6.606], [6.102, 0.779, 7.031], [9.851, 1.086, 8.318], [10.534, 6.897, 0.825]], "O": [[2.203, 2.619, 6.749], [4.089, 6.324, 1.976], [6.411, 9.649, 6.067], [0.174, 0.211, 6.828], [9.46, 5.842, 7.543], [1.817, 4.98, 8.728], [7.51, 4.676, 10.698], [10.124, 10.093, 9.429], [4.559, 4.658, 10.068], [7.965, 3.938, 5.728], [7.648, 2.964, 2.689], [6.589, 6.764, 5.741], [4.242, 1.105, 0.421], [1.365, 6.368, 2.212], [4.077, 7.353, 8.483], [3.135, 9.38, 2.755], [8.594, 2.791, 8.642], [0.89, 8.468, 4.526], [4.702, 3.591, 1.63], [7.01, 4.944, 8.098], [9.394, 6.22, 4.492], [1.176, 8.192, 0.132], [6.717, 5.863, 2.788], [9.735, 5.027, 1.935], [3.987, 9.049, 0.037], [1.456, 3.753, 3.474], [3.971, 7.075, 4.926], [1.527, 0.383, 4.521], [6.69, 8.125, 8.381], [6.95, 1.45, 5.158], [3.365, 2.27, 9.076], [1.404, 5.384, 5.681], [8.947, 10.41, 3.888], [5.277, 10.49, 8.815], [6.589, 9.824, 0.314], [2.167, 3.447, 0.635], [10.194, 2.472, 1.277], [9.251, 8.57, 6.883], [2.299, 10.449, 8.801], [4.155, 4.739, 7.169], [5.462, 0.813, 3.049], [6.363, 7.196, 10.816], [6.898, 2.146, 10.755], [10.649, 3.326, 7.109], [10.034, 2.714, 4.305], [4.699, 3.994, 4.716], [5.83, 2.642, 7.909], [7.86, 0.185, 8.14], [0.551, 2.034, 9.443], [3.364, 9.349, 6.404], [8.983, 7.638, 1.98], [9.501, 7.319, 9.867], [6.096, 8.832, 2.906], [4.273, 1.322, 6.155], [0.947, 7.772, 7.875], [1.455, 0.431, 0.96]], "Zn": [[0.611, 5.944, 7.43], [0.991, 10.036, 10.357], [8.492, 3.333, 0.91], [8.539, 6.811, 6.092], [0.814, 3.306, 5.385], [1.816, 0.071, 2.739], [5.453, 7.052, 3.638], [3.298, 5.236, 5.403], [6.961, 0.43, 9.946], [6.105, 2.207, 1.791], [2.807, 8.732, 4.626], [2.583, 8.626, 8.159], [5.025, 2.122, 4.447], [7.391, 8.409, 1.362]]}}, "run_times": ["melt and quench on the learned potential PET-MAD-S 1.6 (with VASP's single points, to correct its pressure), 6 runs (98 to 100 atoms): 2,484 to 4,777 s each on 16 vCPUs (AMD EPYC, Intel Xeon).", "r²SCAN+rVV10 relaxation in VASP, 6 runs (98 to 100 atoms): 2,584 to 5,262 s each on 16 vCPUs (AMD EPYC, Intel Xeon).", "r²SCAN response to a field in VASP, 4 runs (98 to 100 atoms): 1,573 to 4,737 s each on 16 vCPUs (AMD EPYC, Intel Xeon).", "r²SCAN+rVV10 force constants in VASP, 4 runs (98 to 100 atoms): 1,602 to 2,501 s each on 16 vCPUs (AMD EPYC).", "r²SCAN+rVV10 elastic constants in VASP, 6 runs (98 to 100 atoms): 2,611 to 3,355 s each on 16 vCPUs (AMD EPYC, Intel Xeon).", "HSE06 levels in VASP, 4 runs (98 to 100 atoms): 268 to 444 s each on 16 vCPUs (AMD EPYC, Intel Xeon).", "r²SCAN optical spectrum in VASP, 4 runs (98 to 100 atoms): 1,694 to 3,349 s each on 16 vCPUs (AMD EPYC, Intel Xeon)."]}